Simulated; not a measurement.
{"formula": "Mo11Cr5", "space_group": "Pm", "property": "relaxed structure and formation energy", "method": {"name": "r²SCAN", "program": "dft", "known_error": "On magnetic metals in our tests, it missed measured formation enthalpies by 0.08 eV per atom and volumes by 2% on average. Its competing phases and elements may have used any of our builds. Put on one zero, their energies agreed within 0.13 meV per atom in nine of ten, but about one magnetic run in fifty ended in another state."}, "notes": ["A learned potential took the relaxation's first steps, and DFT finished it. No distortion of lower symmetry was looked for, except any that an order of spins or orbitals brings, so the crystal may be unstable against one.", "The hull is built from a list of measured and predicted phases of these elements, in the same method. Most of those were relaxed by a learned potential and then loosely by DFT, which in a few left the potential's cell as it was.", "In our tests the cohesive energies of 22 transition metals missed by 0.4 eV per atom on average, and a compound carries its elements' errors in proportion.", "The states at the Fermi level are averaged over about 0.1 eV.", "A label such as Mo1 counts that element's sites, in the structure's order.", "The formation energy is relative to bcc Mo and antiferromagnetic bcc Cr.", "Our list of phases has no other structure of this formula, so none was compared.", "r²SCAN puts the magnetic metals Cr, Fe and Co too low in energy beside many of their compounds, so one that has been made can seem unstable, most of all where that element is among its competing phases. In our tests, the formation energies of CoSb, Co₂P, Zr₂Co, HfCo₂, FeGe, FeSi and Cr₃Si lay about 0.1 to 0.2 eV per atom above measured ones, but those of Pt's alloys with Cr or Fe (CrPt₃, FePt, FePt₃ and Fe₃Pt) lay about as far below.", "A non-collinear magnetic order, of which none was calculated, may be lower.", "r²SCAN can give a metal moments that are too large, or that the real one lacks, and can choose the wrong order."], "values": {"formation_energy_eV_per_atom": 0.119, "energy_above_hull_meV_per_atom": 119, "cohesive_energy_eV_per_atom": 4.84, "band_gap_eV": 0.0, "states_at_fermi_level_per_eV_per_atom": 0.35, "unenhanced_sommerfeld_coefficient_mJ_per_K2_per_mol_of_atoms": 0.83, "density_g_per_cm3": 9.23, "volume_Å3_per_atom": 14.79, "magnetic_order": "ferrimagnetic", "kind_of_order_is_decided_in_this_method": true, "net_moment_μB_per_formula_unit": 0.25, "dimensions_of_bonding": 3, "is_polar": true, "nearest_neighbours_Å": {"Cr–Cr": 2.65, "Mo–Cr": 2.66}, "neighbours": {"Mo1, Mo3 and Mo5": "4 Cr (2 at 2.67 to 2.69 and 2 at 3.08 to 3.11 Å) and 10 Mo (6 at 2.68 to 2.69 and 4 at 3.08 to 3.10 Å)", "Mo2 and Mo4": "6 Cr (2 at 2.67 and 4 at 3.08 to 3.10 Å) and 8 Mo (6 at 2.67 to 2.68 and 2 at 3.09 to 3.10 Å)", "Mo6 and Mo8": "9 Mo (5 at 2.67 to 2.69 and 4 at 3.08 to 3.11 Å) and 5 Cr (3 at 2.66 to 2.68 and 2 at 3.08 to 3.10 Å)", "Mo7": "3 Cr (1 at 2.68 and 2 at 2.69 Å) and 11 Mo (5 at 2.68 to 2.69 and 6 at 3.08 to 3.10 Å)", "Cr1": "2 Cr at 2.68 Å and 12 Mo (6 at 2.68 to 2.69 and 6 at 3.08 to 3.11 Å)", "Cr2 and Cr3": "4 Cr (2 at 2.65 to 2.67 and 2 at 3.07 to 3.11 Å) and 10 Mo (6 at 2.66 to 2.69 and 4 at 3.08 to 3.10 Å)", "Cr4": "5 Cr (3 at 2.65 to 2.68 and 2 at 3.07 to 3.12 Å) and 9 Mo (5 at 2.67 to 2.69 and 4 at 3.08 to 3.10 Å)"}, "lowest_mixture_of_other_formulas": [{"formula": "Mo", "share_of_atoms": 0.688}, {"formula": "Cr", "share_of_atoms": 0.312}], "energy_above_that_mixture_meV_per_atom": 119}, "structure": {"cell": {"a": 6.179, "b": 6.19, "c": 6.186, "beta": 90.02}, "sites": [["Mo", "1a", 0, 0, 0], ["Mo", "1a", 0, 0, 0.5012], ["Mo", "1a", 0.4986, 0, 1.0001], ["Mo", "1b", 0.4979, 0.5, 0.5011], ["Mo", "1b", 0.4965, 0.5, 1], ["Mo", "2c", 0.2474, 0.2508, 0.2514], ["Mo", "2c", 0.749, 0.2507, 0.2513], ["Mo", "2c", 0.7495, 0.2507, 0.7504], ["Cr", "1a", 0.4977, 0, 0.5022], ["Cr", "1b", 0.9982, 0.5, 1.0003], ["Cr", "1b", 0.9998, 0.5, 0.5038], ["Cr", "2c", 0.2472, 0.2519, 0.7501]], "relaxed_in": "r²SCAN", "before_relaxation": {"source": "a calculated one from the Alexandria database", "space_group": "Pm", "cell": {"a": 6.166, "b": 6.17, "c": 6.175, "beta": 90.21}, "sites": [["Mo", "1a", 0, 0, 0], ["Mo", "1a", 0.0023, 0, 0.5091], ["Mo", "1a", 0.491, 0, 0.9971], ["Mo", "1b", 0.4892, 0.5, 0.509], ["Mo", "1b", 0.4889, 0.5, 0.9995], ["Mo", "2c", 0.2432, 0.2522, 0.2572], ["Mo", "2c", 0.7477, 0.2523, 0.2564], ["Mo", "2c", 0.7492, 0.2526, 0.752], ["Cr", "1a", 0.4934, 0, 0.5062], ["Cr", "1b", 0.9985, 0.5, 0.9987], ["Cr", "1b", 0.9987, 0.5, 0.509], ["Cr", "2c", 0.2437, 0.253, 0.7529]]}}, "run_times": {"relaxation_and_ground_state": ["The learned potential PET-OMat, first guess at the structure, which DFT may not use (16 atoms): 11 s on 4 vCPUs (AMD EPYC).", "r²SCAN single point, 2 runs (16 atoms, 36 k-points, spin-polarised): 4.6 to 14 min each on 4 vCPUs (Intel Xeon).", "r²SCAN single point, 2 runs (16 atoms, 128 k-points, spin-polarised, light settings): 7.1 to 8.0 min each on 16 vCPUs (Intel Xeon).", "r²SCAN relaxation, 4 runs (16 atoms): from 36 s (180 k-points, 5 steps) to 1.8 min (150 k-points, spin-polarised, 4 steps) on 16 vCPUs (Intel Xeon), summing to 5.5 min.", "r²SCAN single point, 2 runs (16 atoms): 46 s (128 k-points, light settings) and 55 s (392 k-points) on 4 vCPUs.", "r²SCAN single point, 43 runs (spin-polarised): from 23 s (16 atoms, 128 k-points, light settings) to 3.2 min (32 atoms, 64 k-points, light settings) on 16 vCPUs (Intel Xeon), summing to 60 min.", "r²SCAN single point with band energies (16 atoms, 360 k-points, bands at 281 k-points, spin-polarised): 3.5 min on 16 vCPUs (Intel Xeon).", "Together these used 24 vCPU-hours."]}}